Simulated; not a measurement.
{"formula": "Y4RuPd2", "space_group": "R-3m", "property": "orbital make-up of the electronic states", "method": {"name": "r²SCAN, with Löwdin's projections of the states", "program": "our DFT code", "known_error": "In our tests on 61 crystals, our DFT code and VASP agreed within 0.05 eV on a centre and 1 point on a share nine times in ten, but another choice of orbitals often changes a share by 10 to 60% of itself, and typically moves a centre by 0.1 eV, or by 0.3 for an early metal's d and 0.7 for a metal's p."}, "notes": ["Our DFT code projects the states on free atoms' orbitals, made orthogonal by Löwdin's method, and our own script averages over energy, so counts and shares are approximate.", "A shell's centre is the mean energy of the middle 80% of its filled states, over all its element's atoms, and its marks are the means around their 10% and 90% points. Its count includes its share of the bonds, so a formally empty shell has one too.", "Energies are from the Fermi level, and states are counted down to −12 eV, or −17 for Y 4d. A shell may have gaps between its marks, so its centre is a mean and needn't be a level. Weight in a distant band can pull a mark far out, and the centre too.", "Densities of states are of both spins, and are converged to about 5%, except beside narrow peaks and in dips. Those at the Fermi level are averaged over about 0.1 eV, so beside a steep edge they take in its tail.", "The rest of the states lies in shells that aren't named, such as most elements' outer s, or in no orbital, as between the atoms. Most metals' empty p shells aren't projected on, so their neighbours' counts and shares take in part of that weight.", "The d shell of Y is wide enough to take in part of the neighbours' states, so its weight in the filled states and at the Fermi level can be too high."], "values": {"filled_shells": {"Y 4d": {"electrons_per_atom": 2.0, "centre_eV": -2.02, "lower_mark_eV": -3.9, "upper_mark_eV": -0.3}, "Ru 4d": {"electrons_per_atom": 7.6, "centre_eV": -1.68, "lower_mark_eV": -3.1, "upper_mark_eV": -1.0}, "Pd 4d": {"electrons_per_atom": 9.2, "centre_eV": -3.62, "lower_mark_eV": -3.9, "upper_mark_eV": -2.9}}, "states_at_the_fermi_level_per_eV_per_atom": 0.51, "mean_states_per_eV_per_atom_in_ranges_from_the_fermi_level": {"−1.5 to 0 eV": 0.71, "−0.3 to 0 eV": 0.54, "0 to 0.3 eV": 0.47, "0 to 1.5 eV": 0.8}, "shares_at_the_fermi_level_percent": {"Y 4d": 57, "Pd 4d": 7, "Ru 4d": 6, "the rest": 30}, "states_at_the_fermi_level_per_eV_per_atom_of_its_element": {"Y 4d": 0.51, "Ru 4d": 0.23, "Pd 4d": 0.13}}, "structure": {"cell": {"a": 4.864, "c": 24.065}, "sites": [["Y", "6c", 0, 0, 0.1223], ["Y", "6c", 0, 0, 0.3734], ["Ru", "3a", 0, 0, 0], ["Pd", "6c", 0, 0, 0.2504]], "relaxed_in": "r²SCAN", "starting_structure": "a calculated one from the Alexandria database"}, "ground_state": {"method": "r²SCAN", "program": "our DFT code", "energy_above_hull_meV_per_atom": 62, "magnetic_order": "none"}, "notes_on_the_results": {"notes": ["Within 1.5 eV of the Fermi level the density of states, per eV and atom and averaged over about 0.1 eV, is highest (2.30) at the lower end of that range. Within 1.5 eV of the Fermi level it is lowest (0.44) at +0.25 eV."]}, "run_times": {"this_property": ["Our DFT code, r²SCAN single point with density of states (7 atoms, 9×9×9 k-mesh, 16×16×16 k-mesh for the density of states): 26 s on 16 vCPUs (AMD EPYC)."]}}